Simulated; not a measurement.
{"formula": "Na3ReBr2Cl6", "space_group": "C2/m", "property": "relaxed structure and formation energy", "method": {"name": "r²SCAN+rVV10", "program": "dft"}, "notes": ["A learned potential took the relaxation's first steps, and DFT finished it. No distortion of lower symmetry was looked for, except any that an order of spins or orbitals brings, so the crystal may be unstable against one.", "The values with spin–orbit coupling rest on a further run, with no atom moved and the spins started along c. All the others leave it out.", "The hull is built from a list of measured and predicted phases of these elements, in the same method. Most of those were relaxed by a learned potential and then loosely by DFT, which in a few left the potential's cell as it was.", "In our tests the cohesive energies of 22 transition metals missed by 0.4 eV per atom on average, and a compound carries its elements' errors in proportion.", "The states at the Fermi level are averaged over about 0.1 eV.", "A label such as Na1 counts that element's sites, in the structure's order.", "The formation energy is relative to bcc Na, hcp Re, solid Br₂ and Cl₂ molecules.", "Our list of phases has no other structure of this formula, so none was compared.", "Without a U, r²SCAN+rVV10 can turn an insulating oxide or halide with moments into a metal.", "The magnetic orders were compared without spin–orbit coupling, which is strong on Re, and can change which is lowest.", "r²SCAN+rVV10 can give a metal moments that are too large, or that the real one lacks, and can choose the wrong order."], "caution": "Some of these results are doubtful; see the notes after them.", "values": {"formation_energy_eV_per_atom": -1.336, "energy_above_hull_meV_per_atom": 88, "cohesive_energy_eV_per_atom": 3.19, "band_gap_eV": 0.0, "states_at_fermi_level_per_eV_per_atom": 0.27, "unenhanced_sommerfeld_coefficient_mJ_per_K2_per_mol_of_atoms": 0.63, "density_g_per_cm3": 3.35, "volume_Å3_per_atom": 25.96, "magnetic_order": "ferromagnetic", "kind_of_order_is_decided_in_this_method": false, "net_moment_μB_per_formula_unit": 2.0, "formation_energy_with_spin_orbit_eV_per_atom": -1.332, "band_gap_with_spin_orbit_eV": 0.0, "states_at_fermi_level_with_spin_orbit_per_eV_per_atom": 0.3, "dimensions_of_bonding": 3, "is_polar": false, "nearest_neighbours_Å": {"Re–Cl": 2.32, "Na–Br": 2.74}, "neighbours": {"Na1": "2 Br at 2.74 Å and 4 Cl at 2.92 Å [NaBr₂Cl₄ octahedron, angles 77 to 103°]", "Na2": "2 Br at 2.78 Å and 4 Cl (2 at 2.88 and 2 at 2.90 Å) [NaBr₂Cl₄ octahedron, angles 69 to 111°]", "Re": "6 Cl (4 at 2.32 and 2 at 2.34 Å) [ReCl₆ octahedron]", "Br": "3 Na (1 at 2.74 and 2 at 2.78 Å)", "Cl1": "1 Re at 2.34 Å and 2 Na at 2.90 Å", "Cl2": "1 Re at 2.32 Å and 2 Na at 2.88 and 2.92 Å"}, "shortest_distances_of_other_pairs_Å": {"Na–Na": 3.93}, "lowest_mixture_of_other_formulas": [{"formula": "Na2ReCl6", "space_group": "P2_1/c", "share_of_atoms": 0.562, "formation_energy_eV_per_atom": -1.499, "structure_is_from": "Alexandria"}, {"formula": "NaCl", "space_group": "Fm-3m", "share_of_atoms": 0.25, "formation_energy_eV_per_atom": -2.147, "structure_is_from": "the Materials Project"}, {"formula": "ReBr5", "space_group": "P-1", "share_of_atoms": 0.125, "formation_energy_eV_per_atom": -0.356, "structure_is_from": "OQMD"}, {"formula": "Br2", "share_of_atoms": 0.062}], "energy_above_that_mixture_meV_per_atom": 88}, "structure": {"cell": {"a": 14.076, "b": 7.853, "c": 5.636, "beta": 90.36}, "sites": [["Na", "2a", 0, 0, 0], ["Na", "4f", 0.25, 0.25, 0.5], ["Re", "2d", 0, 0.5, 0.5], ["Br", "4i", 0.1776, 0, 0.2009], ["Cl", "4i", 0.3659, 0, 0.7441], ["Cl", "8j", 0.0703, 0.2914, 0.7327]], "relaxed_in": "r²SCAN+rVV10", "before_relaxation": {"source": "a calculated one from the Alexandria database", "space_group": "C2/m", "cell": {"a": 14.461, "b": 8.149, "c": 5.938, "beta": 92.74}, "sites": [["Na", "2a", 0, 0, 0], ["Na", "4f", 0.25, 0.25, 0.5], ["Re", "2d", 0, 0.5, 0.5], ["Br", "4i", 0.1747, 0, 0.2182], ["Cl", "4i", 0.3718, 0, 0.7285], ["Cl", "8j", 0.0709, 0.2971, 0.7263]]}}, "notes_on_the_results": {"notes": ["Through its 2 Br and 4 Cl, Na1 shares corners with 8 Na (Na–Br/Cl–Na 117 to 126°) and 4 Re. Through its 2 Br and 4 Cl, Na2 shares edges with 2 Na and 2 Re, and corners with 4 Na (Na–Br/Cl–Na 117 to 126°). Through its 6 Cl, Re shares edges with 4 Na, and corners with 4 Na.", "The magnetic order is undecided, since the lowest states are too close to rank with confidence.", "Its Fermi level lies about 0.3 eV below a gap of about 0.7 eV, with 1 hole between them for every 12 atoms."], "on_the_method": {"known_error": "On compounds with a large volume per atom in our tests, it missed measured formation enthalpies by 0.06 eV per atom and volumes by 1.7% on average. Its competing phases and elements may have used any of our builds. Put on one zero, their energies agreed within 0.13 meV per atom in nine of ten, but about one magnetic run in fifty ended in another state."}}, "run_times": {"relaxation_and_ground_state": ["The learned potential PET-MAD, first guess at the structure, which DFT may not use (12 atoms): 12 s on 4 vCPUs (Intel Xeon).", "r²SCAN+rVV10 single point, 2 runs (12 atoms): 18 s (90 k-points, light settings) and 24 s (36 k-points, spin-polarised) on 4 vCPUs (Intel Xeon).", "r²SCAN+rVV10 single point, 15 runs (spin-polarised): from 9 s (12 atoms, 96 k-points, light settings) to 1.8 min (48 atoms, 96 k-points) on 16 vCPUs (Intel Xeon), summing to 6.9 min.", "r²SCAN+rVV10 relaxation (12 atoms, 120 k-points, spin-polarised, 5 steps): 22 s on 16 vCPUs (Intel Xeon).", "r²SCAN+rVV10 single point with band energies, 2 runs (12 atoms, 384 k-points, spin-polarised): 44 s (bands at 10 k-points) and 53 s (bands at 229 k-points) on 16 vCPUs (Intel Xeon).", "r²SCAN+rVV10 single point with density of states (12 atoms, 60 k-points, 480-point k-mesh for the density of states, spin-polarised): 16 s on 16 vCPUs (Intel Xeon).", "r²SCAN+rVV10+SOC single point with density of states (12 atoms, 60 k-points, 480-point k-mesh for the density of states): 62 s on 16 vCPUs (Intel Xeon).", "Together these used 2.8 vCPU-hours."]}}